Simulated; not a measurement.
{"formula": "Tl2InCrCl6", "space_group": "R-3", "property": "magnetic ground state among collinear orders", "method": {"name": "r²SCAN+U+rVV10 (U = 1 eV on Cr)", "program": "dft", "known_error": "On oxides and halides with a U in our tests, it told rightly whether a magnet has a net moment or is an antiferromagnet in 158 of 184, missed measured ordered moments by 0.3 μB on average, and gave an order to 10 of 11 that really have none. Its competing phases and elements may have used any of our builds. Put on one zero, their energies agreed within 0.13 meV per atom in nine of ten, but about one magnetic run in fifty ended in another state."}, "notes": ["The moments are spins alone, and a site's is that within a sphere whose radius is about 0.4 of its atom's shortest bond.", "The values with spin–orbit coupling rest on a further run, with no atom moved and the spins started along c. All the others leave it out.", "In our tests on five chlorides and bromides, the gap in r²SCAN with a U was up to 1.5 eV too narrow."], "caution": "Some of these results are doubtful; see the notes after them.", "values": {"magnetic_order": "antiferromagnetic", "kind_of_order_is_decided_in_this_method": true, "net_moment_μB_per_formula_unit": 0.0, "site_moments_μB": {"Cr": [2.78, -2.78]}, "with_spin_orbit": {"sizes_of_spin_moments_μB": {"Cr": 2.78}}, "without_it_on_the_same_k_points": {"sizes_of_spin_moments_μB": {"Cr": 2.78}}, "list_of_orders": [{"order": "the ground state's order (spins opposed in 1/3 of the Cr–Cr pairs at 6.92 Å)", "energy_meV_per_magnetic_atom": -4.4}, {"order": "spins opposed in all of the Cr–Cr pairs at 6.92 Å", "energy_meV_per_magnetic_atom": -3.2}, {"order": "spins opposed in 2/3 of the Cr–Cr pairs at 6.92 Å", "energy_meV_per_magnetic_atom": -2.1}, {"order": "parallel spins", "energy_meV_per_magnetic_atom": 0}]}, "structure": {"cell": {"a": 7.703, "c": 15.923}, "sites": [["Tl", "6c", 0, 0, 0.2503], ["In", "3a", 0, 0, 0], ["Cr", "3b", 0, 0, 0.5], ["Cl", "18f", 0.0515, 0.2725, 0.5854]], "relaxed_in": "r²SCAN+U+rVV10 (U = 1 eV on Cr)", "starting_structure": "a calculated one from the Alexandria database"}, "ground_state": {"method": "r²SCAN+U+rVV10", "program": "dft", "energy_above_hull_meV_per_atom": 49}, "notes_on_the_results": {"notes": ["By their coarse meshes of k-points, the list's energies can be several meV off.", "Spins are opposed in 1/3 of the Cr–Cr pairs at 6.92 Å and in 2/3 at 7.70 Å. The spins form alternating (101) layers, 6.2 Å apart. With its spins parallel, the net moment is 3.00 μB per formula unit, which counts the spin outside the spheres too.", "This is the lowest state found from eight collinear starts. The list's distances and energies, per Cr, are from rougher runs with fewer k-points, on the structure relaxed from parallel spins. With the full k-points, and relaxed only where that promised a gain, this state lies 3.7 meV per Cr below parallel spins. Relaxing this order promised next to no gain, so its structure is the one to which the parallel start relaxed. The list leaves out the state without moments, which lies at +3144."]}}